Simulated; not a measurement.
{"formula": "SrIr2GeAs", "space_group": "I4mm", "property": "Bader charges", "method": {"name": "r²SCAN, with Bader's analysis of the density", "program": "our DFT code", "known_error": "In our tests on over 100 crystals, our DFT code's and VASP's mean charges of an element differed by 0.01 e in the median, and by about 0.3 e at most, in perchlorates, where our DFT code's match a calculation with all the electrons."}, "notes": ["A Bader charge is not an oxidation state: in a salt it's usually smaller, and in an alloy it also counts how the atoms share the space.", "Our own script averages the atoms' charges, and gives any maximum of the density on a bond between two like atoms of a non-metal or metalloid to those atoms.", "Electrons between the atoms, as in an electride, count as an atom's unless the density has a maximum there.", "The values leave out spin–orbit coupling."], "values": {"mean_charges_e": {"Sr": 1.44, "Ir": -0.65, "Ge": 0.06, "As": -0.2}, "mean_basin_volumes_Å3": {"Sr": 18.8, "Ir": 21.0, "Ge": 19.1, "As": 20.1}}, "structure": {"cell": {"a": 4.112, "c": 11.831}, "sites": [["Sr", "2a", 0, 0, 0], ["Ir", "4b", 0, 0.5, 0.2472], ["Ge", "2a", 0, 0, 0.3614], ["As", "2a", 0, 0, 0.6351]], "relaxed_in": "r²SCAN", "starting_structure": "a calculated one from the Open Quantum Materials Database"}, "ground_state": {"method": "r²SCAN", "program": "our DFT code", "energy_above_hull_meV_per_atom": 26, "magnetic_order": "none"}, "run_times": {"this_property": ["Our DFT code, r²SCAN single point with Bader charges (5 atoms, 864 k-points): 22 s on 4 vCPUs (AMD EPYC)."]}}